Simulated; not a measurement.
{"material": "amorphous Si₈₇B₁₃ oxynitride with 57% N", "nominal_atomic_percent": {"B": 5.19, "N": 34.25, "O": 25.84, "Si": 34.72}, "how_its_cells_were_made": "The learned potential PET-MAD-S 1.6 cooled 6 melts of about 100 atoms (starting temperature 3700 to 4500 K) at 100 to 120 K/ps, with its pressure corrected to DFT's, to 45% of their starting temperature, and then to 300 K in a few ps. VASP, in r²SCAN+rVV10 without spin, then relaxed each glass's atoms and volume at 0 K. Springs kept the hot anions from pairing. So fast a quench leaves more disorder than a real glass has, and the composition may really crystallise or unmix.", "caution": "Some of these results are doubtful; see the notes after them.", "cell": "Number 1 of 6. One cell's values scatter about the glass's.", "atoms_in_the_cell": {"B": 5, "N": 35, "O": 27, "Si": 36}, "structure": {"method": "A learned potential's quench, last relaxed in r²SCAN+rVV10 by our DFT code.", "cubic_cell_side_angstrom": 10.466, "positions_angstrom": {"B": [[2.41, 7.58, 7.22], [4.64, 8.94, 4.57], [2.87, 10.39, 3.8], [10.06, 2.66, 2.68], [6.62, 10.26, 5.2]], "N": [[6.0, 9.02, 5.06], [3.26, 2.73, 4.81], [1.95, 4.96, 8.87], [6.86, 9.34, 9.47], [8.2, 7.55, 6.22], [9.22, 9.33, 0.7], [0.21, 2.9, 4.01], [3.13, 7.28, 8.53], [6.34, 5.97, 5.68], [5.75, 3.95, 3.96], [9.82, 1.2, 2.22], [4.83, 4.96, 8.55], [1.89, 9.68, 4.63], [4.8, 9.06, 1.16], [3.91, 9.73, 9.1], [7.11, 0.96, 5.34], [0.96, 9.24, 2.09], [7.61, 5.43, 8.26], [8.19, 1.08, 7.93], [7.9, 7.45, 3.71], [4.23, 9.98, 3.62], [4.86, 1.39, 1.4], [1.69, 1.37, 6.07], [3.31, 6.2, 0.8], [7.83, 5.3, 2.16], [2.08, 6.49, 6.35], [3.29, 3.59, 2.38], [1.79, 1.52, 0.75], [7.65, 1.05, 0.25], [6.58, 3.36, 6.83], [2.25, 1.08, 3.07], [1.32, 7.85, 10.11], [2.02, 8.94, 7.26], [6.54, 3.28, 9.83], [3.0, 1.95, 8.73]], "O": [[5.84, 7.44, 7.69], [10.28, 10.36, 6.8], [1.9, 7.15, 3.56], [10.12, 6.73, 1.56], [0.26, 1.96, 8.71], [3.56, 5.38, 4.32], [10.27, 5.98, 7.83], [3.53, 3.61, 10.39], [0.65, 4.1, 6.32], [6.99, 10.28, 2.4], [8.93, 7.51, 9.28], [5.17, 7.37, 10.03], [3.29, 3.69, 7.08], [4.26, 0.99, 6.75], [10.24, 8.28, 4.54], [1.32, 10.28, 9.38], [5.54, 6.94, 2.5], [3.94, 7.87, 5.01], [9.92, 3.76, 1.88], [8.21, 3.95, 4.85], [5.72, 1.05, 8.82], [7.14, 2.73, 2.03], [9.28, 2.45, 6.36], [9.93, 5.64, 4.79], [7.35, 7.51, 0.87], [5.45, 4.7, 1.41], [9.42, 5.06, 10.24]], "Si": [[8.44, 0.26, 1.52], [7.23, 0.55, 9.17], [2.27, 9.0, 9.01], [6.41, 4.14, 8.47], [9.87, 3.96, 5.2], [3.22, 2.01, 1.68], [9.36, 5.21, 1.39], [1.09, 8.55, 3.66], [6.68, 4.32, 5.36], [7.12, 6.57, 7.12], [4.02, 3.9, 3.91], [6.88, 7.53, 5.04], [1.33, 10.15, 6.21], [2.24, 6.42, 9.82], [6.47, 2.25, 0.61], [8.07, 8.45, 10.25], [6.59, 4.16, 2.47], [0.15, 8.23, 0.92], [5.31, 10.37, 2.2], [3.87, 4.6, 1.14], [9.09, 5.92, 8.92], [3.17, 2.19, 6.44], [4.21, 0.79, 8.38], [9.83, 1.31, 7.5], [3.35, 3.87, 8.74], [7.6, 1.99, 6.57], [1.18, 5.28, 7.29], [1.58, 1.4, 9.51], [5.24, 9.1, 9.95], [9.21, 7.09, 4.86], [7.21, 6.86, 2.32], [0.94, 0.53, 1.93], [4.74, 6.62, 8.54], [1.69, 2.13, 4.48], [2.82, 6.68, 4.82], [4.6, 7.35, 1.21]]}}, "density": {"method": "The volume that VASP's r²SCAN+rVV10 gave after the learned potential's quench.", "known_error": "It was 4% from the measured density (root mean square) in 45 oxide glasses and dense films.", "g_per_cm3": 2.88}, "thermal_conductivity": {"method": "Calculated by the harmonic theory of Allen and Feldman, in r²SCAN+rVV10 without spin, by our plane-wave PAW DFT code. That relaxed the cell's atoms again at its volume, to 0.003 eV/Å, and found its force constants by perturbation theory, at 500 eV and Γ. They were interpolated to 4×4×4 wavevectors, with the long-ranged forces of the Born charges. A mode's diffusivity sums its couplings to the others by the heat flux, and we gave that sum's delta function a Gaussian's standard deviation of 1.8 meV, which is four spacings of the lower half of the modes. The modes have Bose–Einstein statistics, and the structure is frozen at every temperature. Anharmonicity, the long free paths of sound waves, any electrons' heat and a film's interfaces are left out.", "known_error": "It usually reads low, and it failed its check on films. For about 55 bulk oxide glasses at room temperature, it gave a median 0.8 of the measured value, and 0.65 to 1.1 for eight in ten. About a quarter of those were measured as diffusivities, which we multiplied by our own heat capacities. For 19 oxide and nitride films the median was 0.8 too, but that range was 0.5 to 1.6, and it predicted the changes between one laboratory's films no better than assuming none. In–Zn and In–Ga–Zn oxides read 0.45 to 0.75, and no oxide of Hf or Zr could be checked. Other temperatures are nearly unchecked, and the cold values can be much lower still, as Si₃N₄'s was at 100 K.", "cautions": ["Some of these results are doubtful; see the notes after them."], "at_300_k_w_per_m_k": 1.21, "along_x_y_and_z_at_300_k_w_per_m_k": [1.2, 1.28, 1.16], "by_temperature_w_per_m_k": {"100 K": 0.463, "150 K": 0.73, "200 K": 0.936, "250 K": 1.09, "300 K": 1.21, "400 K": 1.38, "500 K": 1.48, "600 K": 1.55}, "notes_on_the_results": {"cautions": ["In this cell, halving or doubling the Gaussian changes the value at 100 K by 13%."]}}, "dielectric_response": {"method": "Perturbation theory in r²SCAN+rVV10 by our DFT code, on a shifted 2×2×2 mesh, with the ions' part from the harmonic modes at Γ. One soft mode can dominate that part in a cell.", "known_error": "These weren't themselves checked against measurements. In 356 oxide cells both constants were a median 2% above those of a method in VASP, whose static constant erred by about 25% against measured oxides. That one was 1.6 to 1.8 times too high for five of nine films with much La or Zr, and only 0.4 to 0.6 of the four highest measured constants, those of Nb₂O₅, SrTa₂O₆, LaLuO₃ and a bismuth borate.", "electronic_dielectric_constant": 3.38, "static_dielectric_constant": 7.26, "mean_born_charges_e": {"B": 2.06, "N": -2.24, "O": -1.93, "Si": 3.34}}, "notes_on_the_results": {"caution": ["In this cell, as last relaxed in r²SCAN+rVV10 by our DFT code, boron has only two neighbours within 2 Å at 1 of 5 sites. The learned potential's fast quench often leaves such atoms, which a real glass needn't have. In r²SCAN+rVV10, cells with them typically have a harmonic mode at 1,800 to 2,100 cm⁻¹, which cells without them lack."]}, "run_times": ["r²SCAN+rVV10 relaxation, perturbation theory with a field and Allen–Feldman sums in our DFT code (103 atoms): 462 s on 16 vCPUs (AMD EPYC)."]}